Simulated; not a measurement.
{"material": "amorphous Si₀.₈Hf₀.₂O₂ on InGaAs₂", "family": "amorphous insulators on silicon, germanium and other cubic channels", "design": {"channel": "InGaAs2", "host": "Si", "guest": "Hf", "share": 0.2, "nitrogen": 0}, "what": "one periodic stack of amorphous Si₀.₈Hf₀.₂O₂ and InGaAs₂(001), with two interfaces", "formula": "Ga24Hf10In24As40O112Si40", "method": "A stack is periodic, with two abrupt interfaces on InGaAs₂(001), and has no native oxide, interlayer, hydrogen or fixed charge. Both of the channel's faces end in Ga and In. The insulator has just enough extra anions to take the electrons of the faces' cut bonds. The channel is an unstrained, ordered cell of eight atoms, and not a random alloy. The insulator was melted and quenched between the faces by the learned potential PET-MAD, with every mass set to 25 u, under restraints that keep the channel whole, its back bonds free of anions, the anions apart and the film unpolarised. Then r²SCAN relaxed it for up to about eight steps at one k-point, with the channel's inner planes held, and lined up the two sides by the potentials at their atoms. The insulator's edges are medians over 6 cells of the glass alone, which PET-MAD quenched and r²SCAN relaxed. They are from PBE0 with 1/ε∞ of exact exchange, in one snapshot of PET-MAD's zero-point and 300 K vibrations. The channel's edges are HSE06's at r²SCAN's lattice, with the valence edge raised as spin–orbit coupling raises r²SCAN's. The code is our DFT code, but for the channel's lattice and spin–orbit shift and the glass's ε∞, which are VASP's.", "check_against_measurements": {"summary": "This method failed its check, against internal photoemission from one group on 12 channels and photoemission from seven groups on silicon. Between channels, a change in the insulator's conduction edge over the channel's valence edge was 0.68 eV off (root mean square), where 0.5 was allowed and predicting no change gives 0.70. A change of insulator was 0.69 eV off for electrons, against 0.64, and 0.87 for holes, against 0.92. Without silica, both were about twice as far off as predicting no change. Against internal photoemission, the conduction edges of insulators other than silica lay 0.5 eV too low on silicon, on average, and 0.5 eV too high on germanium. Barriers for holes were 0.7 eV too high on average, and Al₂O₃'s and HfO₂'s on silicon 0.9 to 2.3 eV too high. Nine of the alloy channels weren't compared, SiGe among them. The channel's gap, which the barrier for electrons subtracts, is unchecked, as are the density, the permittivity and the bonds.", "properties": {}}, "caveats": ["The potential feels no long-range field, and it sets where the ions near the interface end up, and so the interface's dipole. Melting eight pairs again in r²SCAN moved their mean barriers by up to 0.7 eV, and the standard errors leave that out.", "A stack has a gap if r²SCAN gives it over 0.3 eV at its one k-point. The others are averaged in, and the mean is unsound if they are the majority.", "By our own rule, a cell is partly crystallised if its cations' strongest Bragg peak is over half a perfect crystal's. Glassy ones have 0.15 to 0.4 of it, and some lie between.", "The hybrid's gaps of these glasses can miss those of real films by about 2 eV either way. Silica's is 9.9 eV against a measured 8.9 (Afanas'ev and Stesmans, 2000)."], "this_stack": {"electron_barrier_ev": 4.641, "hole_barrier_ev": 3.795, "r2scan_gap_at_one_k_point_ev": 1.338}, "mean_of_all_stacks": {"electron_barrier_ev": 4.551, "hole_barrier_ev": 3.884, "percent_with_a_gap": 90.0}, "partly_crystallised": false, "strongest_bragg_peak_of_the_cations": 0.171, "mean_atom_of_the_channel_faces": {"bonds_to_insulator_anions": 2.125, "bonds_to_insulator_cations": 0.312, "bonds_along_the_face": 0.0, "share_with_under_four_bonds": 0.125}, "largest_force_left_ev_angstrom": 0.133, "quench_ps": 13.8, "structure_from_learned_potential": {"lattice_angstrom": [[11.782, 0.0, 0.0], [0.0, 11.782, 0.0], [0.0, 0.0, 33.469]], "sites_fractional": [["Ga", 0.9964, 0.9882, 0.4417], ["In", 0.2191, 0.2711, 0.4486], ["Ga", 0.0066, 0.5219, 0.4246], ["In", 0.2346, 0.7455, 0.4458], ["Ga", 0.4887, 0.9871, 0.4278], ["In", 0.7829, 0.2869, 0.4394], ["Ga", 0.4882, 0.4925, 0.4371], ["In", 0.7555, 0.7971, 0.4322], ["As", 0.1254, 0.3849, 0.3903], ["As", 0.3668, 0.1371, 0.4006], ["As", 0.1104, 0.8684, 0.397], ["As", 0.3797, 0.6317, 0.3982], ["As", 0.6167, 0.3736, 0.3971], ["As", 0.9, 0.1347, 0.3993], ["As", 0.6186, 0.896, 0.3829], ["As", 0.8779, 0.6471, 0.392], ["Ga", 0.007, 0.2552, 0.3507], ["In", 0.25, 0.0015, 0.3537], ["Ga", 0.0029, 0.7531, 0.3493], ["In", 0.2612, 0.5104, 0.3498], ["Ga", 0.4944, 0.2453, 0.3539], ["In", 0.7676, 0.0208, 0.3495], ["Ga", 0.5019, 0.7495, 0.3518], ["In", 0.7492, 0.5034, 0.3521], ["As", 0.1151, 0.125, 0.308], ["As", 0.385, 0.375, 0.308], ["As", 0.1151, 0.625, 0.308], ["As", 0.385, 0.875, 0.308], ["As", 0.6151, 0.125, 0.308], ["As", 0.885, 0.375, 0.308], ["As", 0.6151, 0.625, 0.308], ["As", 0.885, 0.875, 0.308], ["Ga", 0.0, 0.0, 0.264], ["In", 0.25, 0.25, 0.264], ["Ga", 0.0, 0.5, 0.264], ["In", 0.25, 0.75, 0.264], ["Ga", 0.5, 0.0, 0.264], ["In", 0.75, 0.25, 0.264], ["Ga", 0.5, 0.5, 0.264], ["In", 0.75, 0.75, 0.264], ["As", 0.1151, 0.375, 0.22], ["As", 0.385, 0.125, 0.22], ["As", 0.1151, 0.875, 0.22], ["As", 0.385, 0.625, 0.22], ["As", 0.6151, 0.375, 0.22], ["As", 0.885, 0.125, 0.22], ["As", 0.6151, 0.875, 0.22], ["As", 0.885, 0.625, 0.22], ["Ga", 0.0, 0.25, 0.176], ["In", 0.25, 0.0, 0.176], ["Ga", 0.0, 0.75, 0.176], ["In", 0.25, 0.5, 0.176], ["Ga", 0.5, 0.25, 0.176], ["In", 0.75, 0.0, 0.176], ["Ga", 0.5, 0.75, 0.176], ["In", 0.75, 0.5, 0.176], ["As", 0.1151, 0.125, 0.132], ["As", 0.385, 0.375, 0.132], ["As", 0.1151, 0.625, 0.132], ["As", 0.385, 0.875, 0.132], ["As", 0.6151, 0.125, 0.132], ["As", 0.885, 0.375, 0.132], ["As", 0.6151, 0.625, 0.132], ["As", 0.885, 0.875, 0.132], ["Ga", 0.9983, 0.0054, 0.0873], ["In", 0.2438, 0.2553, 0.086], ["Ga", 0.0058, 0.4934, 0.0882], ["In", 0.2435, 0.7591, 0.0898], ["Ga", 0.5023, 0.9994, 0.0909], ["In", 0.76, 0.2453, 0.086], ["Ga", 0.5036, 0.4962, 0.0897], ["In", 0.7526, 0.7504, 0.0878], ["As", 0.0985, 0.3681, 0.042], ["As", 0.3868, 0.1172, 0.0473], ["As", 0.1214, 0.8875, 0.041], ["As", 0.3887, 0.6356, 0.0531], ["As", 0.6211, 0.3734, 0.0437], ["As", 0.9068, 0.1368, 0.0385], ["As", 0.6132, 0.8803, 0.0475], ["As", 0.8876, 0.6221, 0.0392], ["Ga", 0.0326, 0.1914, 0.9693], ["In", 0.2572, 0.0169, 0.9948], ["Ga", 0.0385, 0.7304, 0.0053], ["In", 0.2577, 0.4962, 0.0178], ["Ga", 0.4742, 0.2598, 0.0057], ["In", 0.7764, 0.9846, 0.0109], ["Ga", 0.498, 0.7488, 0.0063], ["In", 0.6979, 0.5488, 0.0036], ["Si", 0.8123, 0.7257, 0.532], ["O", 0.2271, 0.1378, 0.6294], ["O", 0.6592, 0.5415, 0.713], ["O", 0.1429, 0.631, 0.5398], ["O", 0.0938, 0.5246, 0.92], ["O", 0.0566, 0.0443, 0.6642], ["Si", 0.966, 0.3582, 0.4923], ["O", 0.7404, 0.0588, 0.9237], ["Si", 0.5937, 0.6711, 0.4802], ["O", 0.1823, 0.6921, 0.6193], ["O", 0.0712, 0.2789, 0.483], ["Si", 0.4688, 0.8128, 0.6131], ["Si", 0.8987, 0.7178, 0.8144], ["O", 0.5118, 0.3442, 0.6044], ["O", 0.5586, 0.9421, 0.9402], ["O", 0.6642, 0.0459, 0.6649], ["O", 0.4454, 0.6485, 0.8499], ["Si", 0.6549, 0.6436, 0.5983], ["O", 0.0552, 0.6603, 0.7299], ["Si", 0.8672, 0.3074, 0.6465], ["Si", 0.1916, 0.0243, 0.6524], ["Hf", 0.3336, 0.9577, 0.7351], ["Si", 0.024, 0.4079, 0.9132], ["Hf", 0.1616, 0.3, 0.6402], ["Si", 0.0895, 0.0108, 0.5284], ["Hf", 0.0998, 0.7974, 0.761], ["O", 0.7664, 0.8733, 0.965], ["Si", 0.7445, 0.1167, 0.6956], ["O", 0.3912, 0.394, 0.0007], ["O", 0.1719, 0.1077, 0.5461], ["O", 0.2501, 0.3138, 0.8221], ["O", 0.5938, 0.0223, 0.4659], ["Si", 0.918, 0.0036, 0.7514], ["O", 0.2646, 0.397, 0.7454], ["O", 0.4241, 0.7476, 0.6527], ["Si", 0.8455, 0.5035, 0.8586], ["O", 0.2796, 0.3916, 0.665], ["O", 0.8618, 0.9371, 0.4694], ["O", 0.7105, 0.4957, 0.8618], ["O", 0.3871, 0.1747, 0.5697], ["O", 0.883, 0.6332, 0.8522], ["O", 0.8507, 0.283, 0.5038], ["O", 0.4305, 0.9611, 0.5236], ["Si", 0.5472, 0.4251, 0.5668], ["O", 0.4412, 0.4111, 0.5361], ["Si", 0.5555, 0.4923, 0.7389], ["O", 0.8887, 0.4275, 0.8211], ["Hf", 0.7513, 0.2388, 0.5532], ["O", 0.4523, 0.4615, 0.7094], ["Hf", 0.5868, 0.1456, 0.8418], ["O", 0.7648, 0.6552, 0.5689], ["O", 0.3388, 0.005, 0.9316], ["O", 0.604, 0.6975, 0.4334], ["O", 0.4994, 0.945, 0.6227], ["O", 0.2225, 0.0576, 0.7042], ["O", 0.7016, 0.024, 0.8377], ["O", 0.8656, 0.6537, 0.7728], ["O", 0.9525, 0.0401, 0.5341], ["O", 0.5161, 0.5772, 0.7751], ["O", 0.9962, 0.3418, 0.6383], ["O", 0.1924, 0.9389, 0.7822], ["O", 0.5274, 0.181, 0.7881], ["Si", 0.9344, 0.5977, 0.7351], ["Si", 0.192, 0.6102, 0.9335], ["Si", 0.84, 0.9777, 0.5168], ["O", 0.462, 0.9922, 0.6994], ["O", 0.0916, 0.3384, 0.8781], ["O", 0.1739, 0.1609, 0.9828], ["Si", 0.779, 0.9175, 0.8528], ["O", 0.807, 0.0264, 0.7243], ["Si", 0.3487, 0.7298, 0.8685], ["O", 0.8124, 0.824, 0.82], ["O", 0.8794, 0.188, 0.8771], ["O", 0.2478, 0.185, 0.8903], ["Si", 0.6924, 0.927, 0.9293], ["O", 0.295, 0.2563, 0.5088], ["O", 0.2727, 0.5883, 0.6994], ["O", 0.251, 0.8157, 0.7226], ["O", 0.1067, 0.4675, 0.7976], ["O", 0.6581, 0.1951, 0.7213], ["Si", 0.4312, 0.8962, 0.9355], ["O", 0.1052, 0.0068, 0.4798], ["O", 0.2868, 0.7784, 0.5049], ["Si", 0.8712, 0.078, 0.906], ["O", 0.1157, 0.2502, 0.6959], ["Hf", 0.5515, 0.0738, 0.5185], ["O", 0.9456, 0.4621, 0.7451], ["O", 0.9109, 0.4164, 0.451], ["O", 0.84, 0.1966, 0.6747], ["O", 0.0159, 0.0947, 0.7409], ["O", 0.7272, 0.7052, 0.4935], ["O", 0.2034, 0.3111, 0.5805], ["O", 0.7319, 0.2312, 0.796], ["Si", 0.0909, 0.1223, 0.7037], ["O", 0.5644, 0.5539, 0.5799], ["O", 0.3852, 0.384, 0.4587], ["O", 0.5525, 0.4582, 0.9152], ["O", 0.4817, 0.1539, 0.6435], ["O", 0.7382, 0.0713, 0.5248], ["O", 0.89, 0.9676, 0.8768], ["O", 0.701, 0.6029, 0.6404], ["O", 0.4682, 0.2492, 0.9515], ["Si", 0.4491, 0.5485, 0.8166], ["Si", 0.4178, 0.3224, 0.501], ["Si", 0.3279, 0.076, 0.8877], ["O", 0.6, 0.159, 0.5736], ["O", 0.8217, 0.2666, 0.6024], ["Si", 0.5276, 0.0307, 0.6592], ["O", 0.6285, 0.2841, 0.8705], ["O", 0.5075, 0.4403, 0.8375], ["O", 0.0075, 0.3347, 0.953], ["Si", 0.2358, 0.4224, 0.7917], ["O", 0.9591, 0.0805, 0.9423], ["O", 0.9933, 0.4663, 0.5207], ["Si", 0.2567, 0.2108, 0.5555], ["O", 0.2371, 0.9021, 0.6435], ["O", 0.3937, 0.8365, 0.9768], ["Si", 0.2244, 0.3086, 0.87], ["O", 0.5921, 0.7636, 0.5995], ["O", 0.2891, 0.7909, 0.8304], ["O", 0.1326, 0.6995, 0.9647], ["O", 0.3986, 0.9574, 0.7902], ["O", 0.9948, 0.2725, 0.7881], ["Hf", 0.2651, 0.7288, 0.6679], ["O", 0.8999, 0.4496, 0.8985], ["O", 0.0862, 0.6014, 0.4648], ["O", 0.7026, 0.857, 0.8879], ["O", 0.2918, 0.5415, 0.9568], ["O", 0.5899, 0.6558, 0.978], ["O", 0.8627, 0.6059, 0.694], ["O", 0.5141, 0.7579, 0.5051], ["O", 0.6627, 0.3763, 0.547], ["O", 0.4165, 0.8218, 0.8957], ["Si", 0.4079, 0.845, 0.4991], ["O", 0.4545, 0.096, 0.8724], ["Si", 0.3146, 0.4599, 0.7049], ["O", 0.9692, 0.8806, 0.7423], ["Si", 0.9867, 0.4082, 0.7871], ["Hf", 0.8792, 0.1888, 0.8183], ["O", 0.935, 0.6833, 0.5173], ["O", 0.0304, 0.7553, 0.812], ["O", 0.1159, 0.895, 0.552], ["Hf", 0.411, 0.4033, 0.9391], ["O", 0.8966, 0.0354, 0.7975], ["O", 0.7889, 0.4104, 0.6636], ["Si", 0.6016, 0.4182, 0.8723], ["Si", 0.491, 0.2092, 0.6001], ["Hf", 0.2118, 0.7638, 0.5677], ["O", 0.394, 0.8783, 0.4512], ["O", 0.6011, 0.3785, 0.7599], ["O", 0.5148, 0.2266, 0.4967], ["Si", 0.6272, 0.2469, 0.7643], ["O", 0.3177, 0.5242, 0.8061], ["O", 0.2506, 0.6726, 0.8956], ["O", 0.5577, 0.5403, 0.4838], ["O", 0.3077, 0.3931, 0.8933], ["O", 0.3764, 0.7962, 0.5779], ["Si", 0.7535, 0.5369, 0.6781], ["Si", 0.2881, 0.9233, 0.8169], ["O", 0.2631, 0.9942, 0.8566], ["O", 0.8104, 0.8612, 0.5403], ["Si", 0.0412, 0.5948, 0.5122]]}, "structure_after_r2scan": {"lattice_angstrom": [[11.782, 0.0, 0.0], [0.0, 11.782, 0.0], [0.0, 0.0, 33.469]], "sites_fractional": [["Ga", 0.9934, 0.9774, 0.4425], ["In", 0.2168, 0.2572, 0.4482], ["Ga", 0.0025, 0.5093, 0.4254], ["In", 0.2307, 0.7339, 0.445], ["Ga", 0.487, 0.978, 0.4272], ["In", 0.7759, 0.2746, 0.44], ["Ga", 0.4819, 0.4792, 0.4376], ["In", 0.753, 0.7882, 0.4318], ["As", 0.1235, 0.3766, 0.3908], ["As", 0.3651, 0.1306, 0.4012], ["As", 0.108, 0.8608, 0.3969], ["As", 0.3784, 0.6237, 0.3988], ["As", 0.6135, 0.3652, 0.3972], ["As", 0.8987, 0.1278, 0.4002], ["As", 0.6172, 0.8882, 0.3824], ["As", 0.8784, 0.6399, 0.3928], ["Ga", 0.0034, 0.2512, 0.3511], ["In", 0.2465, 0.9973, 0.354], ["Ga", 0.9996, 0.7489, 0.3492], ["In", 0.2566, 0.5057, 0.3502], ["Ga", 0.4914, 0.2414, 0.3535], ["In", 0.765, 0.0178, 0.35], ["Ga", 0.4981, 0.7439, 0.352], ["In", 0.7453, 0.4995, 0.353], ["As", 0.1151, 0.125, 0.308], ["As", 0.385, 0.375, 0.308], ["As", 0.1151, 0.625, 0.308], ["As", 0.385, 0.875, 0.308], ["As", 0.6151, 0.125, 0.308], ["As", 0.885, 0.375, 0.308], ["As", 0.6151, 0.625, 0.308], ["As", 0.885, 0.875, 0.308], ["Ga", 0.0, 0.0, 0.264], ["In", 0.25, 0.25, 0.264], ["Ga", 0.0, 0.5, 0.264], ["In", 0.25, 0.75, 0.264], ["Ga", 0.5, 0.0, 0.264], ["In", 0.75, 0.25, 0.264], ["Ga", 0.5, 0.5, 0.264], ["In", 0.75, 0.75, 0.264], ["As", 0.1151, 0.375, 0.22], ["As", 0.385, 0.125, 0.22], ["As", 0.1151, 0.875, 0.22], ["As", 0.385, 0.625, 0.22], ["As", 0.6151, 0.375, 0.22], ["As", 0.885, 0.125, 0.22], ["As", 0.6151, 0.875, 0.22], ["As", 0.885, 0.625, 0.22], ["Ga", 0.0, 0.25, 0.176], ["In", 0.25, 0.0, 0.176], ["Ga", 0.0, 0.75, 0.176], ["In", 0.25, 0.5, 0.176], ["Ga", 0.5, 0.25, 0.176], ["In", 0.75, 0.0, 0.176], ["Ga", 0.5, 0.75, 0.176], ["In", 0.75, 0.5, 0.176], ["As", 0.1151, 0.125, 0.132], ["As", 0.385, 0.375, 0.132], ["As", 0.1151, 0.625, 0.132], ["As", 0.385, 0.875, 0.132], ["As", 0.6151, 0.125, 0.132], ["As", 0.885, 0.375, 0.132], ["As", 0.6151, 0.625, 0.132], ["As", 0.885, 0.875, 0.132], ["Ga", 0.9988, 0.0014, 0.0871], ["In", 0.2406, 0.2571, 0.0864], ["Ga", 0.0048, 0.493, 0.0875], ["In", 0.2433, 0.7578, 0.0902], ["Ga", 0.5029, 0.9981, 0.0907], ["In", 0.7579, 0.2468, 0.086], ["Ga", 0.5049, 0.4942, 0.0897], ["In", 0.7504, 0.753, 0.0865], ["As", 0.0946, 0.3655, 0.0409], ["As", 0.38, 0.1126, 0.0491], ["As", 0.1183, 0.8797, 0.0408], ["As", 0.388, 0.6323, 0.0542], ["As", 0.6185, 0.3711, 0.0428], ["As", 0.905, 0.1332, 0.0399], ["As", 0.6156, 0.8873, 0.0451], ["As", 0.8812, 0.6179, 0.039], ["Ga", 0.0222, 0.1674, 0.9734], ["In", 0.26, 0.0029, 0.9963], ["Ga", 0.0324, 0.7233, 0.0049], ["In", 0.2566, 0.4943, 0.0187], ["Ga", 0.4692, 0.2524, 0.0078], ["In", 0.7831, 0.985, 0.003], ["Ga", 0.4958, 0.7496, 0.0091], ["In", 0.6923, 0.5473, 0.0019], ["Si", 0.8124, 0.7038, 0.5323], ["O", 0.2216, 0.1217, 0.6325], ["O", 0.6444, 0.5208, 0.7128], ["O", 0.1455, 0.6092, 0.5404], ["O", 0.0813, 0.4992, 0.9253], ["O", 0.0592, 0.0155, 0.6684], ["Si", 0.9633, 0.3399, 0.4917], ["O", 0.7299, 0.027, 0.9276], ["Si", 0.5951, 0.6554, 0.4791], ["O", 0.1822, 0.6863, 0.62], ["O", 0.0645, 0.2572, 0.4802], ["Si", 0.4707, 0.7913, 0.6131], ["Si", 0.8934, 0.6928, 0.8154], ["O", 0.5091, 0.3233, 0.6052], ["O", 0.5498, 0.9089, 0.94], ["O", 0.6619, 0.0238, 0.6675], ["O", 0.4347, 0.6253, 0.8521], ["Si", 0.6549, 0.6228, 0.5982], ["O", 0.0459, 0.637, 0.7312], ["Si", 0.858, 0.2877, 0.6478], ["Si", 0.1951, 0.0083, 0.6566], ["Hf", 0.3294, 0.9358, 0.7356], ["Si", 0.012, 0.3839, 0.9156], ["Hf", 0.1512, 0.2814, 0.6417], ["Si", 0.0882, 0.992, 0.5292], ["Hf", 0.0934, 0.774, 0.7619], ["O", 0.7605, 0.8439, 0.9673], ["Si", 0.7413, 0.0967, 0.6976], ["O", 0.3858, 0.3857, 0.0024], ["O", 0.1675, 0.0908, 0.5472], ["O", 0.2379, 0.2956, 0.8233], ["O", 0.5941, 0.0111, 0.465], ["Si", 0.9134, 0.9842, 0.7551], ["O", 0.2445, 0.3815, 0.7468], ["O", 0.4273, 0.7227, 0.6523], ["Si", 0.8354, 0.4776, 0.8597], ["O", 0.2685, 0.3714, 0.6673], ["O", 0.86, 0.922, 0.47], ["O", 0.7004, 0.471, 0.862], ["O", 0.3794, 0.1581, 0.5715], ["O", 0.876, 0.6059, 0.8525], ["O", 0.849, 0.2662, 0.5052], ["O", 0.429, 0.9456, 0.5227], ["Si", 0.5441, 0.4041, 0.5675], ["O", 0.4368, 0.3946, 0.5372], ["Si", 0.548, 0.4684, 0.7413], ["O", 0.8787, 0.3957, 0.8232], ["Hf", 0.7482, 0.2181, 0.5537], ["O", 0.441, 0.4286, 0.715], ["Hf", 0.5805, 0.1221, 0.842], ["O", 0.766, 0.6324, 0.5695], ["O", 0.3334, 0.9883, 0.9311], ["O", 0.6096, 0.6803, 0.4324], ["O", 0.5012, 0.9222, 0.6241], ["O", 0.2229, 0.047, 0.7083], ["O", 0.6894, 0.9937, 0.841], ["O", 0.8568, 0.6295, 0.7742], ["O", 0.9511, 0.0191, 0.5357], ["O", 0.5085, 0.5543, 0.7774], ["O", 0.986, 0.3257, 0.6395], ["O", 0.1831, 0.9164, 0.7832], ["O", 0.5208, 0.162, 0.7887], ["Si", 0.9255, 0.5739, 0.7364], ["Si", 0.1797, 0.59, 0.9341], ["Si", 0.8388, 0.9577, 0.5178], ["O", 0.4593, 0.971, 0.7007], ["O", 0.0802, 0.3174, 0.8799], ["O", 0.1671, 0.1371, 0.9796], ["Si", 0.771, 0.89, 0.8551], ["O", 0.8048, 0.0096, 0.7273], ["Si", 0.3338, 0.7042, 0.8694], ["O", 0.8094, 0.8005, 0.8217], ["O", 0.8694, 0.1609, 0.8807], ["O", 0.2368, 0.1627, 0.8894], ["Si", 0.6839, 0.8917, 0.9312], ["O", 0.2877, 0.2436, 0.5103], ["O", 0.2735, 0.5702, 0.7], ["O", 0.2464, 0.7928, 0.7244], ["O", 0.0942, 0.4508, 0.8011], ["O", 0.6556, 0.1766, 0.723], ["Si", 0.4181, 0.8754, 0.9366], ["O", 0.1031, 0.9878, 0.4808], ["O", 0.2882, 0.7627, 0.5038], ["Si", 0.8601, 0.0506, 0.909], ["O", 0.1001, 0.2287, 0.6966], ["Hf", 0.5494, 0.0576, 0.5176], ["O", 0.9364, 0.4385, 0.7471], ["O", 0.9057, 0.403, 0.4517], ["O", 0.836, 0.176, 0.676], ["O", 0.0158, 0.0698, 0.7446], ["O", 0.7277, 0.6846, 0.494], ["O", 0.1939, 0.2928, 0.5822], ["O", 0.725, 0.2039, 0.799], ["Si", 0.0867, 0.1005, 0.7068], ["O", 0.564, 0.5325, 0.5807], ["O", 0.3793, 0.371, 0.4599], ["O", 0.5446, 0.4371, 0.9163], ["O", 0.4803, 0.1313, 0.6439], ["O", 0.7362, 0.05, 0.5257], ["O", 0.8806, 0.9407, 0.8801], ["O", 0.6969, 0.5846, 0.6412], ["O", 0.4562, 0.2342, 0.9539], ["Si", 0.4396, 0.5261, 0.8185], ["Si", 0.4111, 0.3075, 0.5017], ["Si", 0.3192, 0.0557, 0.8871], ["O", 0.5949, 0.139, 0.5735], ["O", 0.8128, 0.2454, 0.6038], ["Si", 0.5257, 0.0086, 0.6605], ["O", 0.6187, 0.2599, 0.872], ["O", 0.4955, 0.4163, 0.8392], ["O", 0.9916, 0.3065, 0.954], ["Si", 0.2228, 0.4051, 0.7935], ["O", 0.939, 0.0539, 0.9484], ["O", 0.9986, 0.4452, 0.5203], ["Si", 0.2505, 0.1954, 0.5565], ["O", 0.2533, 0.8902, 0.6506], ["O", 0.3808, 0.8318, 0.9806], ["Si", 0.2133, 0.2883, 0.8713], ["O", 0.593, 0.7434, 0.5982], ["O", 0.2809, 0.7677, 0.8306], ["O", 0.1253, 0.6836, 0.9649], ["O", 0.3909, 0.9341, 0.791], ["O", 0.9923, 0.2499, 0.7895], ["Hf", 0.2686, 0.7119, 0.6686], ["O", 0.8888, 0.4268, 0.9001], ["O", 0.0855, 0.5873, 0.4652], ["O", 0.6984, 0.8234, 0.8898], ["O", 0.2854, 0.5288, 0.9568], ["O", 0.5801, 0.6543, 0.9787], ["O", 0.8521, 0.5815, 0.696], ["O", 0.5164, 0.7466, 0.5025], ["O", 0.658, 0.3539, 0.5469], ["O", 0.3953, 0.793, 0.8996], ["Si", 0.4082, 0.8309, 0.497], ["O", 0.4448, 0.077, 0.8713], ["Si", 0.3049, 0.4393, 0.7071], ["O", 0.9598, 0.8586, 0.7468], ["Si", 0.9788, 0.3852, 0.7888], ["Hf", 0.8751, 0.1737, 0.8216], ["O", 0.9359, 0.6615, 0.5186], ["O", 0.0256, 0.7282, 0.8129], ["O", 0.1183, 0.8762, 0.5523], ["Hf", 0.4012, 0.3875, 0.9405], ["O", 0.8899, 0.0201, 0.801], ["O", 0.7765, 0.3879, 0.6651], ["Si", 0.5914, 0.3942, 0.8734], ["Si", 0.4869, 0.1883, 0.6007], ["Hf", 0.2142, 0.7442, 0.5665], ["O", 0.3921, 0.8674, 0.4498], ["O", 0.6046, 0.3601, 0.7629], ["O", 0.5061, 0.2099, 0.4969], ["Si", 0.6235, 0.2266, 0.7661], ["O", 0.3079, 0.5042, 0.8075], ["O", 0.2305, 0.6447, 0.8933], ["O", 0.5526, 0.5268, 0.4837], ["O", 0.2959, 0.3713, 0.8955], ["O", 0.3772, 0.7784, 0.5782], ["Si", 0.7424, 0.5153, 0.6791], ["Si", 0.2797, 0.9001, 0.8173], ["O", 0.2548, 0.9699, 0.8573], ["O", 0.8112, 0.8396, 0.5406], ["Si", 0.0431, 0.575, 0.5125]]}, "definitions": "The barrier for holes is the channel's valence edge less the insulator's, and that for electrons is the insulator's conduction edge less the channel's. By our own rule, the glass's valence edge passes over one filled level for every 20 anions, which in oxides usually puts it 0.2 to 0.7 eV under the highest, and with nitrogen can put it further. Its conduction edge passes over up to as many empty levels that are spread over fewer than ten atoms.", "run_times": ["r²SCAN and HSE06 on the channel's crystal in our DFT code (8 atoms): 279 s on 16 vCPUs (AMD EPYC).", "melt, quench and vibrations of the glass with PET-MAD, 6 runs (105 atoms): 878 to 936 s each on 4 vCPUs (Intel Xeon).", "r²SCAN relaxation of the glass in our DFT code, 6 runs (105 atoms): 92 to 231 s each on 16 vCPUs (AMD EPYC, Intel Xeon).", "levels of the glass in our DFT code, once with HSE06 and twice with dielectric-dependent PBE0, 6 runs (105 atoms): 227 to 608 s each on 16 vCPUs (AMD EPYC, Intel Xeon).", "melt and quench of the insulator on the channel with PET-MAD, 10 runs (250 atoms): 634 to 1,808 s each on 16 vCPUs (AMD EPYC, Intel Xeon).", "r²SCAN relaxation of the stack in our DFT code, 10 runs (250 atoms): 285 to 564 s each on 16 vCPUs (AMD EPYC, Intel Xeon)."]}